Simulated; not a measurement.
{"formula": "BaAu2GaSn", "space_group": "P4/nmm", "property": "orbital make-up of the electronic states", "method": {"name": "r²SCAN, with Löwdin's projections of the states", "program": "our DFT code", "known_error": "In our tests on 61 crystals, our DFT code and VASP agreed within 0.05 eV on a centre and 1 point on a share nine times in ten, but another choice of orbitals often changes a share by 10 to 60% of itself, and typically moves a centre by 0.1 eV, or by 0.3 for an early metal's d and 0.7 for a metal's p."}, "notes": ["Our DFT code projects the states on free atoms' orbitals, made orthogonal by Löwdin's method, and our own script averages over energy, so counts and shares are approximate.", "A shell's centre is the mean energy of the middle 80% of its filled states, over all its element's atoms, and its marks are the means around their 10% and 90% points. Its count includes its share of the bonds, so a formally empty shell has one too.", "Energies are from the Fermi level, and states are counted down to −12 eV, or −17 for Ba 5p, Ga 4s, Ga 4p, Sn 5s and Sn 5p. A shell may have gaps between its marks, so its centre is a mean and needn't be a level. Weight in a distant band can pull a mark far out, and the centre too.", "Densities of states are of both spins, and are converged to about 5%, except beside narrow peaks and in dips. Those at the Fermi level are averaged over about 0.1 eV, so beside a steep edge they take in its tail.", "The rest of the states lies in shells that aren't named, such as most elements' outer s, or in no orbital, as between the atoms. Most metals' empty p shells aren't projected on, so their neighbours' counts and shares take in part of that weight.", "The empty d shell of Ba is projected on for the shares, and not for the counts.", "The d shell of Ba is wide enough to take in part of the neighbours' states, so its weight at the Fermi level can be too high.", "These states are calculated without spin–orbit coupling, which would split Au 5d, Ba 5p and Sn 5p."], "structure": {"origin_choice": 2, "cell": {"a": 4.785, "c": 10.704}, "sites": [["Ba", "2c", 0.25, 0.25, 0.2394], ["Au", "2a", 0.75, 0.25, 0], ["Au", "2c", 0.25, 0.25, 0.6494], ["Ga", "2c", 0.25, 0.25, 0.892], ["Sn", "2b", 0.75, 0.25, 0.5]], "relaxed_in": "r²SCAN", "starting_structure": "a calculated one from the Open Quantum Materials Database"}, "values": {"filled_shells": {"Ba 5p": {"electrons_per_atom": 6.0, "centre_eV": -13.74, "lower_mark_eV": -13.9, "upper_mark_eV": -13.0}, "Au 5d": {"electrons_per_atom": 9.6, "centre_eV": -4.92, "lower_mark_eV": -5.9, "upper_mark_eV": -3.8}, "Ga 4s": {"electrons_per_atom": 1.5, "centre_eV": -6.39, "lower_mark_eV": -8.5, "upper_mark_eV": -1.6}, "Ga 4p": {"electrons_per_atom": 2.5, "centre_eV": -3.01, "lower_mark_eV": -6.6, "upper_mark_eV": -0.3}, "Sn 5s": {"electrons_per_atom": 1.7, "centre_eV": -7.15, "lower_mark_eV": -9.7, "upper_mark_eV": -2.4}, "Sn 5p": {"electrons_per_atom": 3.0, "centre_eV": -2.9, "lower_mark_eV": -7.1, "upper_mark_eV": -0.5}}, "states_at_the_fermi_level_per_eV_per_atom": 0.54, "mean_states_per_eV_per_atom_in_ranges_from_the_fermi_level": {"−1.5 to 0 eV": 0.41, "−0.3 to 0 eV": 0.41, "0 to 0.3 eV": 0.51, "0 to 1.5 eV": 0.41}, "shares_at_the_fermi_level_percent": {"Ga 4p": 34, "Ba 5d": 25, "Sn 5p": 16, "Au 5d": 8, "Sn 5s": 3, "Ga 4s": 3, "the rest": 11}, "states_at_the_fermi_level_per_eV_per_atom_of_its_element": {"Ba 5d": 0.66, "Au 5d": 0.11, "Ga 4s": 0.068, "Ga 4p": 0.92, "Sn 5s": 0.09, "Sn 5p": 0.43}}, "ground_state": {"method": "r²SCAN", "program": "our DFT code", "energy_above_hull_meV_per_atom": 0, "magnetic_order": "none"}, "notes_on_the_results": {"notes": ["Within 1.5 eV of the Fermi level the density of states, per eV and atom and averaged over about 0.1 eV, is highest (0.54) at the Fermi level. Within 1.5 eV of the Fermi level it is lowest (0.28) at +1.20 eV."]}, "run_times": {"this_property": ["Our DFT code, r²SCAN single point with density of states, 2 runs (10 atoms, 256 k-points, 1,176-point k-mesh for the density of states): 24 to 25 s each on 16 vCPUs (AMD EPYC).", "Of these, the runs added for the analysis of the shells (methods run: r²SCAN) used 6.4 vCPU-minutes.", "Of these, the runs added for the analysis of the Fermi level (methods run: r²SCAN) used 6.7 vCPU-minutes.", "A calculation may also rest on runs that weren't added for it."]}}